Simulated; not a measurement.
{"formula": "Y2MgRu5B2", "space_group": "P4/mbm", "property": "Mössbauer parameters", "of": {"nucleus": "99Ru"}, "method": {"name": "r²SCAN", "program": "dft", "known_error": "In our tests its isomer shifts missed 11 measured ones by 0.06 mm/s on average, of a range of 1.9."}, "notes": ["The parameters are for atoms at rest. Velocities are for the γ ray of 89.4 keV. The coupling is eQVzz, for the excited level's tabulated quadrupole moment Q of +231 mb (Stone, IAEA, INDC(NDS)-0833, 2021). A site's number counts its element's sites in the structure's order.", "The isomer shift is against Ru metal, from the density at the nucleus by a straight line that is fitted to the measured shifts of 11 sites. Four of those are complex ions, which we calculated in salts of our own choice. We haven't compared this nucleus's calculated couplings with measured ones."], "structure": {"cell": {"a": 9.625, "c": 3.126}, "sites": [["Y", "4g", 0.1757, 0.6757, 0], ["Mg", "2a", 0, 0, 0], ["Ru", "2c", 0, 0.5, 0.5], ["Ru", "8j", 0.0705, 0.2236, 0.5], ["B", "4g", 0.3764, 0.8764, 0]], "relaxed_in": "r²SCAN", "starting_structure": "a calculated one from the Alexandria database"}, "values": {"sites": {"Ru1": {"isomer_shift_mm_per_s": -0.16, "quadrupole_coupling_mm_per_s": -0.67, "Vzz_1e21_V_per_m2": -8.66, "asymmetry": 0.58, "Vzz_axis": "at right angles to c"}, "Ru2": {"isomer_shift_mm_per_s": -0.28, "quadrupole_coupling_mm_per_s": 0.37, "Vzz_1e21_V_per_m2": 4.79, "asymmetry": 0.28, "Vzz_axis": "at right angles to c"}}, "mean_isomer_shift_mm_per_s": -0.26}, "ground_state": {"method": "r²SCAN", "program": "dft", "energy_above_hull_meV_per_atom": 94, "magnetic_order": "none"}, "notes_on_the_results": {"notes": ["At Ru2, a coarser mesh of k-points changes the quadrupole coupling by 0.04 mm/s.", "By Löwdin's projections, Ru1's d orbitals hold 7.30 electrons, and dxy + dx²−y² − (dxz + dyz)/2 − dz² is +0.28, with z along the axis of Vzz; Ru2's d orbitals hold 7.49 electrons, and dxy + dx²−y² − (dxz + dyz)/2 − dz² is −0.20, with z along the axis of Vzz. These counts move charge from anions to cations, so they compare only between sites with like neighbours, and to about 0.03 electron. A positive imbalance makes Vzz more positive, but uneven p orbitals, which aren't counted, often outweigh it."]}, "run_times": {"this_property": ["r²SCAN single point with electric field gradients, 2 runs (20 atoms): 15 s (324 k-points) and 21 s (640 k-points) on 16 vCPUs (Intel Xeon).", "r²SCAN single point (20 atoms, 324 k-points): 33 s on 16 vCPUs (Intel Xeon).", "Together these used 18 vCPU-minutes."]}}